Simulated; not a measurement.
{"formula": "C26H29HgNO3", "space_group": "P1", "property": "effective masses", "method": {"name": "r²SCAN+rVV10 without spin–orbit coupling or phonons, as the bare bands' conductivity masses, averaged over each edge's carriers at 300 K", "program": "The DFT code and BoltzTraP2 26.3.1"}, "notes": ["A carrier's mass is the harmonic mean over directions.", "The distance to the next band is the least at one k-point, among the states within 0.1 eV of the edge.", "A density-of-states mass gives the effective density of states at 300 K, and can lie under the conductivity mass where a band isn't parabolic.", "Spin–orbit coupling on its heavy atoms can change the masses markedly.", "Values are capped at 50 mₑ. A heavier mass is only rough, and the interpolation's noise can make it far too light.", "Coordinates of k are in the reciprocal axes of the conventional cell.", "The remaining notes are on the crystal's structure and ground state.", "In a crystal of molecules, the gap in r²SCAN+rVV10 was typically 35 to 45% narrower than by G₀W₀ in our tests."], "caution": "Some of these results are doubtful; see the notes after them.", "values": {"electron_mass_mₑ": 2.0, "electron_masses_by_direction_mₑ": {"at 6° from a": 1.1, "at 9° from [01−1]": 2.5, "at 9° from [011]": 6.5}, "electron_density_of_states_mass_mₑ": 2.1, "effective_density_of_conduction_states_at_300_K_per_cm3": 7.4e+19, "conduction_bottom_at": "zone-boundary point k = (0, 0.5, 0)", "distance_to_the_next_conduction_band_eV": 0.14, "hole_mass_mₑ": 16, "hole_masses_by_direction_mₑ": {"along a": 5.7, "at 4° from [01−1]": "over 50", "at 10° from [1−1−1]": "over 50"}, "hole_density_of_states_mass_mₑ": 10, "effective_density_of_valence_states_at_300_K_per_cm3": 8e+20, "valence_top_at": "zone-boundary point k = (0.5, 0.5, 0.5)", "distance_to_the_next_valence_band_eV": 0.25}, "structure": {"cell": {"a": 5.103, "b": 10.106, "c": 11.086, "alpha": 71.73, "beta": 85.44, "gamma": 79.93}, "sites": [["N", "1a", -0.003, 0.0032, 0.0033], ["H", "1a", 0.0481, 0.6571, 0.8422], ["H", "1a", 0.0054, 0.21, 0.0161], ["H", "1a", 0.0288, 0.5916, 0.4095], ["H", "1a", 0.1201, 0.2348, 0.8214], ["H", "1a", 0.2, 0.8526, 0.8369], ["H", "1a", 0.1676, 0.5071, 0.7275], ["H", "1a", 0.2099, 0.4527, 0.588], ["H", "1a", 0.2719, 0.1827, 0.3525], ["H", "1a", 0.241, 0.3298, 0.1343], ["H", "1a", 0.3118, 0.3545, 0.9055], ["H", "1a", 0.3443, 0.0956, 0.7881], ["H", "1a", 0.3494, 0.8657, -0.0056], ["H", "1a", 0.4005, 0.0188, 0.0262], ["H", "1a", 0.4005, 0.0884, 0.5779], ["H", "1a", 0.453, 0.4723, 0.2296], ["H", "1a", 0.5464, 0.9793, 0.225], ["H", "1a", 0.5753, 0.5347, 0.7699], ["H", "1a", 0.5671, 0.4259, 0.4567], ["H", "1a", 0.6388, 0.0603, 0.3905], ["H", "1a", 0.6876, 0.1589, 0.0287], ["H", "1a", 0.6927, 0.3298, 0.6823], ["H", "1a", 0.7733, 0.7339, 0.7406], ["H", "1a", 0.752, 0.0911, 0.8513], ["H", "1a", 0.8718, 0.9568, 0.5079], ["H", "1a", 0.8969, 0.9331, 0.3549], ["H", "1a", 0.8583, 0.3529, 0.2912], ["H", "1a", 0.9107, 0.0838, 0.1559], ["H", "1a", 0.971, 0.9481, 0.7167], ["H", "1a", 0.9397, 0.5853, 0.6016], ["Hg", "1a", 0.8737, 0.6819, 0.1392], ["C", "1a", 0.0564, 0.2026, 0.6458], ["C", "1a", 0.123, 0.7503, 0.2389], ["C", "1a", 0.1361, 0.1467, 0.7823], ["C", "1a", 0.1456, 0.2154, 0.4249], ["C", "1a", 0.1425, 0.6769, 0.3687], ["C", "1a", 0.1479, 0.542, 0.625], ["C", "1a", 0.217, 0.1619, 0.5515], ["C", "1a", 0.2662, 0.9393, 0.0468], ["C", "1a", 0.27, 0.8602, 0.1875], ["C", "1a", 0.2991, 0.7117, 0.4477], ["C", "1a", 0.3653, 0.4038, 0.0758], ["C", "1a", 0.4032, 0.4186, 0.9471], ["C", "1a", 0.4313, 0.8947, 0.2665], ["C", "1a", 0.4484, 0.822, 0.3958], ["C", "1a", 0.4869, 0.4848, 0.1289], ["C", "1a", 0.5539, 0.5174, 0.8717], ["C", "1a", 0.6475, 0.5814, 0.0559], ["C", "1a", 0.6739, 0.5991, 0.9251], ["C", "1a", 0.7591, 0.9564, 0.4287], ["C", "1a", 0.7489, 0.3511, 0.4833], ["C", "1a", 0.8361, 0.7037, 0.8395], ["C", "1a", 0.8196, 0.2966, 0.6101], ["C", "1a", 0.8958, 0.1197, 0.0526], ["C", "1a", 0.9125, 0.3107, 0.3902], ["C", "1a", 0.9604, 0.0406, 0.8665], ["C", "1a", 0.9973, 0.9125, 0.82], ["O", "1a", 0.3142, 0.6469, 0.5755], ["O", "1a", 0.5969, 0.8496, 0.479], ["O", "1a", 0.8073, 0.8253, 0.8809]], "relaxed_in": "r²SCAN+rVV10", "starting_structure": "a measured one from the Crystallography Open Database"}, "ground_state": {"method": "r²SCAN+rVV10", "program": "dft", "energy_above_hull_meV_per_atom": 208, "magnetic_order": "none"}, "notes_on_the_results": {"notes": ["Holes, whose edge lies at the zone-boundary point k = (0.5, 0.5, 0.5): 5.65 mₑ along a, 220 at 4° from [01−1] and 480 at 10° from [1−1−1], with a harmonic mean of 16.3. Their density-of-states mass, with all bands and valleys, is 10.1 mₑ. At the edge's own wavevector, the next band lies 0.30 eV lower. Among the states within 0.1 eV of the edge, that vertical distance falls to about 0.25 eV.", "The remaining notes are on the crystal's structure and ground state.", "Its volume ends 7% smaller than in the measured structure from which it began. The calculation leaves out thermal and zero-point expansion."], "on_the_method": {"known_error": "We have no test on crystals of molecules or on bands as narrow as its holes', whose masses depend strongly on the functional, and whose real carriers often hop as small polarons."}}, "run_times": {"this_property": ["r²SCAN+rVV10 single point with band energies, 5 runs (60 atoms, 20 k-points): from 19 s (bands at 50 k-points) to 1.9 min (bands at 320 k-points) on 16 vCPUs, summing to 6.5 min.", "BoltzTraP2, band interpolation and Boltzmann transport (60 atoms, 4 bands, 555 irreducible k-points): 5 s on 4 vCPUs (Intel Xeon).", "Together these used 1.7 vCPU-hours."]}}